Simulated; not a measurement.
{"formula": "NiRuS4", "space_group": "P2_1/c", "property": "magnetic ordering temperature, exchange couplings and magnons", "method": {"name": "r²SCAN linear response, with a classical Monte Carlo", "program": "The DFT code and UppASD 6.0.2", "known_error": "On insulators it came within a fifth of the measured ordering temperature for 10 of 16 in our first test, but within a quarter for only 3 of 11 in a second, where it gave 0.5 to 5 times the measured one."}, "notes": ["These values belong to the calculated collinear order, which may well not be the real one, and another order would have others.", "The spins are turned slightly, with all the electrons free to relax, and the energy is mapped on E = −Σ J e·e over pairs of unit vectors, so a positive J favours parallel spins.", "The response is on a k-mesh of 80 points, with 252 empty bands and a smearing of 0.05 eV.", "The model leaves out anisotropy, which can hold a collinear order against a small gain.", "The Curie–Weiss temperature is much rougher than an ordering temperature, and can have the wrong sign where couplings compete.", "A coupling's neighbours are the number of such pairs that an atom of its first site has, on average.", "With the same couplings, quantum spins S would have mean-field and Curie–Weiss temperatures (S + 1)/S times as large as these classical ones.", "For Cr, Mn, Fe and Ni, r²SCAN's couplings are about 1.1 to 1.7 times too strong (judging by Alaei et al., arXiv:2504.15764). Classical spins order too low, which partly hides that in the temperature.", "The remaining notes are on the crystal's structure and ground state.", "r²SCAN's large moments can open a gap in a chalcogenide or pnictide of Fe, Co or Ni that is really a metal, as FeSe is, though a real gap may also be over twice as wide.", "r²SCAN can choose the wrong magnetic order, or give one to a crystal that really has none."], "caution": "Some of these results are doubtful; see the notes after them.", "values": {"neel_temperature_K": null, "mean_field_temperature_K": null, "curie_weiss_temperature_K": -273, "model_keeps_the_order": false, "magnon_bandwidth_meV": null, "mean_spins_with_what_they_induce_μB": {"Ni": 1.74}, "chief_couplings": [{"pair": "Ni–Ni", "distance_Å": 4.0, "neighbours": 4, "spins": "half opposed", "J_meV": -11.0}, {"pair": "Ni–Ni", "distance_Å": 5.66, "neighbours": 6, "spins": "opposed", "J_meV": {"from": -7.2, "to": -2.7}}, {"pair": "Ni–Ni", "distance_Å": 6.94, "neighbours": 2, "spins": "parallel", "J_meV": -1.7}, {"pair": "Ni–Ni", "distance_Å": 6.94, "neighbours": 2, "spins": "opposed", "J_meV": -1.1}, {"pair": "Ni–Ni", "distance_Å": 6.94, "neighbours": 4, "spins": "half opposed", "J_meV": 0.2}, {"pair": "Ni–Ni", "distance_Å": 8.01, "neighbours": 12, "spins": "parallel", "J_meV": {"from": -1.2, "to": 0.9}}, {"pair": "Ni–Ni", "distance_Å": 8.95, "neighbours": 8, "spins": "half opposed", "J_meV": {"from": 0.4, "to": 0.7}}]}, "structure": {"cell": {"a": 5.663, "b": 5.66, "c": 5.662, "beta": 89.88}, "sites": [["Ni", "2a", 0, 0, 0], ["Ru", "2d", 0.5, 0, 0.5], ["S", "4e", 0.1103, 0.1055, 0.604], ["S", "4e", 0.396, 0.6114, 0.6122]], "relaxed_in": "r²SCAN", "starting_structure": "a calculated one from the Materials Project"}, "ground_state": {"method": "r²SCAN", "program": "dft", "energy_above_hull_meV_per_atom": 14, "magnetic_order": "antiferromagnetic"}, "notes_on_the_results": {"notes": ["In this calculation it is an insulator, with a gap of 0.50 eV. That is judged on a k-mesh, between whose points so narrow a gap may close.", "All of one atom's couplings add up to: Ni +28.6 meV. In such a sum each counts as positive where it favours this order. The model fades them out between 7 and 14 Å, and each sum is of the faded ones, though the chief couplings are given whole. Pairs that the crystal's symmetry relates have different couplings in this order, which no Heisenberg model on a rigid lattice would give. The couplings are therefore averaged, and then add up to: Ni +31.4 meV. In the model, parallel spins lie 51 meV per spin above this order, with the structure held.", "This order isn't quite stable in the model, but cooling it in UppASD finds nothing that is lower by a thousandth of its energy. That is for the averaged couplings. With those that were calculated, a small turn lowers this order's energy markedly, so a canted state or another order may lie lower.", "In a classical Monte Carlo (UppASD) it orders at 59 K, against 122 K in mean field. In one direction the order has next to no stiffness, so the Monte Carlo's figure depends much on the shape of the sample that was simulated, and isn't given as a value.", "Magnons, by UppASD's linear spin-wave theory without anisotropy: their band is 68 meV wide, and the lowest branch's long waves travel at up to 6.9 km/s. Another branch, with little or no gap, reaches 35 km/s, by the same theory in our own scripts. The second is taken as the magnons' speed.", "Since the couplings that were calculated leave this order far from stable, neither its ordering temperatures nor its magnons count as values."]}, "run_times": {"this_property": ["r²SCAN single point (24 atoms, 48 k-points, spin-polarised, light settings): 5 s on 16 vCPUs (AMD EPYC).", "r²SCAN single point with exchange couplings (24 atoms, 80 k-points, spin-polarised): 17 min on 16 vCPUs (Intel Xeon).", "UppASD, classical Heisenberg Monte Carlo temperature scan with the model's ground state and spin waves (4 spins and 272 couplings per cell, supercells of some thousands of spins): 46 s on 16 vCPUs (AMD EPYC).", "Together these used 4.8 vCPU-hours."]}}